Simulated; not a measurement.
{"formula": "SrCa2BN3", "space_group": "P4/mmm", "property": "electronic permittivity and Born charges", "method": {"name": "HSE06 perturbation theory, with the ions held, on the structure from r²SCAN", "program": "dft", "known_error": "In our tests of HSE06 on 19 crystals without moments, the electronic permittivity was typically 2% from the measured one, and at worst 35% too low."}, "notes": ["The indices and the reflectance, at normal incidence, hold well below the gap and above the vibrations, and the polarisability is by Clausius and Mossotti's relation. A single permittivity is a mean over directions, and the single index and the reflectance follow from the mean electronic permittivity. The principal indices are listed lowest first, and the birefringence is their spread.", "Tensors have x along a and y in the plane of a and b, and a Born tensor is that of the atom at its site's listed position, with a row for each direction of the field. An element's sites are numbered in the structure's order.", "The structure's stability wasn't tested in HSE06."], "caution": "Some of these results are doubtful; see the notes after them.", "values": {"electronic_permittivity": 4.56, "refractive_index": 2.14, "principal_refractive_indices": [2.023, 2.023, 2.346], "birefringence": 0.324, "reflectance_below_the_gap": 0.131, "electronic_polarisability_Å3_per_formula_unit": 14.3, "electronic_permittivity_tensor": [[4.09, 0, 0], [0, 4.09, 0], [0, 0, 5.51]], "born_charges_e": [{"site": "Sr", "mean": 2.45, "tensor": [[2.47, 0, 0], [0, 2.47, 0], [0, 0, 2.41]]}, {"site": "Ca", "mean": 2.28, "tensor": [[2.2, 0, 0], [0, 2.2, 0], [0, 0, 2.45]]}, {"site": "B", "mean": 1.0, "tensor": [[-0.31, 0, 0], [0, -0.31, 0], [0, 0, 3.61]]}, {"site": "N1", "mean": -3.43, "tensor": [[-3.2, 0, 0], [0, -3.2, 0], [0, 0, -3.88]]}, {"site": "N2", "mean": -2.29, "tensor": [[-1.68, 0, 0], [0, -1.68, 0], [0, 0, -3.52]]}]}, "structure": {"cell": {"a": 3.679, "c": 8.175}, "sites": [["Sr", "1a", 0, 0, 0], ["Ca", "2h", 0.5, 0.5, 0.2771], ["B", "1b", 0, 0, 0.5], ["N", "1c", 0.5, 0.5, 0], ["N", "2g", 0, 0, 0.3351]], "relaxed_in": "r²SCAN", "starting_structure": "a calculated one, made by putting other elements into a structure from the Materials Project or the Crystallography Open Database and relaxing it with the learned potential PET-OMat"}, "ground_state": {"method": "r²SCAN", "program": "dft", "energy_above_hull_meV_per_atom": 44, "magnetic_order": "none"}, "notes_on_the_results": {"notes": ["Those differ slightly, which adds to the error of any difference between the runs, and can by itself fail a check.", "The field's first k-mesh was too coarse, so HSE06's response is from a finer one.", "Where the gap without exact exchange is narrow or closed, as it is here, HSE06's electronic permittivity can be far off.", "The remaining notes are on the crystal's structure and ground state.", "In r²SCAN, a gap as narrow as this crystal's is often half the real one, or less."]}, "run_times": {"this_property": ["HSE06 single point (7 atoms, 72 k-points): 7 s on 16 vCPUs (Intel Xeon).", "HSE06 DFPT permittivity and Born charges with their ground state (7 atoms, 72 k-points): 1.9 min on 16 vCPUs (Intel Xeon).", "HSE06 DFPT permittivity and Born charges with their ground state (7 atoms, 432 k-points, further k-points of its own for the field's response): 68 s on 32 vCPUs (Intel Xeon).", "Together these used 68 vCPU-minutes."]}}